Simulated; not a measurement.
{"formula": "CaGeIrO5", "space_group": "C2/c", "property": "band gap", "method": {"name": "HSE06, without phonons or spin–orbit coupling", "program": "dft", "known_error": "We have no test on such magnets, and in our tests on 44 magnetic insulators of 3d metals HSE06 missed the measured gap by 0.7 eV on average."}, "notes": ["In our tests on eight semiconductors of Ru or Ir, HSE06's gaps were 0.3 eV wider than measured on average, and r²SCAN's were the nearer in six.", "HSE06's band edges were sought on its k-mesh, at points where the ground state's bands lie at or near their edges, and where its own levels pointed to a narrower gap. So a place that symmetry doesn't fix is usually taken from those bands, and is only rough.", "HSE06 with spin–orbit coupling isn't set up here for magnets.", "Spin–orbit coupling, which is left out, may change this gap.", "An atomic sphere holds only a third to three quarters of a 4d or 5d ion's spin.", "Coordinates of k are in the reciprocal axes of the conventional cell.", "The remaining notes are on the crystal's structure and ground state.", "The ground state's two gaps alone don't show whether spin–orbit coupling has inverted the bands.", "r²SCAN can choose the wrong magnetic order, or give one to a crystal that really has none."], "caution": "Some of these results are doubtful; see the notes after them.", "structure": {"cell": {"a": 6.693, "b": 9.03, "c": 7.065, "beta": 114.79}, "sites": [["Ca", "4e", 0, 0.3369, 0.25], ["Ge", "4e", 0, 0.6877, 0.25], ["Ir", "4a", 0, 0, 0], ["O", "4e", 0, 0.0818, 0.25], ["O", "8f", 0.115, 0.2093, 0.6105], ["O", "8f", 0.1845, 0.438, 0.9307]], "relaxed_in": "r²SCAN", "starting_structure": "a calculated one from the Alexandria database"}, "values": {"band_gap_eV": 1.52, "gap_type": "indirect", "valence_top_at": "near k = (0.67, 0.06, −0.64)", "conduction_bottom_at": "near k = (0.69, 0.15, −0.5)", "least_direct_gap_eV": 1.57, "least_direct_gap_at": "near k = (0.58, 0.08, −0.5)", "band_gap_with_spin_orbit_eV": null, "sizes_of_the_largest_moments_within_atomic_spheres_μB": {"Ir": 0.36}}, "ground_state": {"method": "r²SCAN", "program": "dft", "energy_above_hull_meV_per_atom": 50, "band_gap_eV": 0.18, "band_gap_with_spin_orbit_eV": 0.06, "magnetic_order": "antiferromagnetic"}, "notes_on_the_results": {"notes": ["At their nearest, the two edges' k-points lie 0.17 Å⁻¹ apart.", "HSE06 can hold up moments and open a false gap in a compound of a 4d or 5d metal that is really a metal, as many ruthenates and molybdates are.", "The remaining notes are on the crystal's structure and ground state.", "Spin–orbit coupling takes the ground state's largest spin moment from 0.21 to 0.11 μB."]}, "run_times": {"this_property": ["HSE06 single point with band energies, 2 runs (16 atoms, 45 k-points, spin-polarised): 69 s (bands at 12 k-points) and 89 s (bands at 16 k-points) on 16 vCPUs (AMD EPYC)."]}}